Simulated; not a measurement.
{"formula": "Y2Fe2RhIr2B4", "space_group": "Fmmm", "property": "magnetic ground state among collinear orders", "method": {"name": "r²SCAN", "program": "dft", "known_error": "On metals of V to Ni other than oxides and halides in our tests, it told rightly whether a magnet has a net moment or is an antiferromagnet in 82 of 96, made strong magnets' net moments 14% too large on average, and gave moments to 13 of 22 that have no magnetic order. Its competing phases and elements may have used any of our builds. Put on one zero, their energies agreed within 0.13 meV per atom in nine of ten, but about one magnetic run in fifty ended in another state."}, "notes": ["The values leave out spin–orbit coupling.", "r²SCAN puts the magnetic metals Cr, Fe and Co too low in energy beside many of their compounds, so one that has been made can seem unstable, most of all where that element is among its competing phases."], "values": {"magnetic_order": "none", "kind_of_order_is_decided_in_this_method": true, "net_moment_μB_per_formula_unit": 0.0}, "structure": {"cell": {"a": 5.338, "b": 9.491, "c": 11.033}, "sites": [["Y", "8i", 0, 0, 0.3545], ["Fe", "8f", 0.25, 0.25, 0.25], ["Rh", "4a", 0, 0, 0], ["Ir", "8e", 0.25, 0.25, 0], ["B", "16m", 0, 0.1643, 0.1404]], "relaxed_in": "r²SCAN", "starting_structure": "a calculated one from the Open Quantum Materials Database"}, "ground_state": {"method": "r²SCAN", "program": "dft", "energy_above_hull_meV_per_atom": 90}, "notes_on_the_results": {"notes": ["No lower state came from starting with parallel or opposed spins."]}}